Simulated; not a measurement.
{"formula": "Ca2MgSb2", "space_group": "Cmc2_1", "property": "lattice thermal conductivity", "of": {"temperature_K": 300}, "method": {"name": "the phonons' Boltzmann equation with three-phonon, four-phonon and isotope scattering, and wave-like tunnelling between branches, on forces from r²SCAN+rVV10", "program": "The DFT code, phono3py 4.13 and FourPhonon 1.3, with our own scripts for the force constants", "known_error": "In our test of r²SCAN near 300 K on 44 crystals that are bonded in three dimensions, it lay typically 13% above single crystals' measured values and 50% above polycrystals', and one in ten was off by a factor of 2."}, "notes": ["Ca and Mg are ordered here on sites with like surroundings, over which a real sample may mix them at random. The conductivity is the ordered model's. Scattering by disorder is left out, so the disordered alloy's may be several times lower, above all where it mixes unlike masses.", "The conductivity is a mean over directions, for the perfect lattice as it is at 0 K, whether or not that survives to this temperature.", "The force constants were fitted to the forces in 142 randomly displaced supercells, with Born charges found by perturbation theory with r²SCAN.", "The strongest bonds set the cubic forces' share, which says little of a loosely held atom.", "The carriers' medians are weighted by the heat that each mode carries, and that of the free path needn't be the product of the other two. These medians follow whichever modes still carry the heat, so more scattering can raise them.", "Branches are counted from the lowest at each wavevector.", "The phonons' mesh has 810 wavevectors, and a listed mode's share of the heat is that of all its equivalent wavevectors together. The modes nearest Γ also stand for the longer waves that the mesh misses, so their shares, and those of the lowest frequencies, depend on the mesh.", "Tunnelling between branches is in the conductivity, and is left out of the shares of the heat and of the medians.", "An element's sites are numbered in the order in which the structure lists them.", "Wavevectors q are in the reciprocal axes of the conventional cell. After ≡ comes the shortest equivalent one.", "The values leave out spin–orbit coupling.", "The remaining notes are on the crystal's structure and ground state.", "Without spin–orbit coupling, a narrow gap in r²SCAN+rVV10 of a compound of Sb, Te, Hg or Tl can be too wide as well as too narrow.", "With spin–orbit coupling a gap in r²SCAN+rVV10 is usually too narrow, so it needn't be nearer the real one than the gap without."], "values": {"conductivity_W_per_m_K": 1.9, "conductivity_by_axis_W_per_m_K": {"a": 2.5, "b": 1.6, "c": 1.6}, "isotopically_pure_conductivity_W_per_m_K": 1.9, "conductivity_in_100_nm_grains_W_per_m_K": 1.3, "conductivity_by_axis_within_one_100_nm_grain_W_per_m_K": {"a": 1.7, "b": 1.0, "c": 1.2}, "frequency_below_which_heat_is_carried_in_100_nm_grains_cm-1": {"50%": 46, "90%": 107}, "percent_of_heat_by_the_lowest_three_branches_in_100_nm_grains": 64, "lattice_thermal_diffusivity_mm2_per_s": 1.4, "isochoric_heat_capacity_MJ_per_m3_K": 1.33, "heat_carriers": {"median_free_path_nm": 31, "median_speed_km_per_s": 2.2, "median_lifetime_ps": 11, "percent_of_heat_capacity_that_carries_half_the_heat": 0.65}, "frequency_below_which_heat_is_carried_cm-1": {"50%": 35, "90%": 94}, "percent_of_heat_by_frequency_cm-1": {"0 to 20": 16, "20 to 40": 41, "40 to 60": 16, "60 to 80": 11, "80 to 100": 7, "100 to 120": 3, "over 120": 5}, "percent_of_heat_by_branch": {"1": 23, "2": 21, "3": 31, "4": 5, "5": 3, "6": 4, "7 to 30": 14}, "modes_that_carry_the_most_heat": [{"branch": 3, "at": "q = (1/15, 0, 0)", "equivalent_wavevectors": 2, "frequency_cm-1": 23, "speed_km_per_s": 4.8, "lifetime_ps": 93, "percent_of_heat": 6.5}, {"branch": 3, "at": "q = (1/15, 0, 1/9)", "equivalent_wavevectors": 4, "frequency_cm-1": 31, "speed_km_per_s": 4.5, "lifetime_ps": 29, "percent_of_heat": 3.3}, {"branch": 2, "at": "q = (1/15, 1/3, 1/9)", "equivalent_wavevectors": 8, "frequency_cm-1": 24, "speed_km_per_s": 2.4, "lifetime_ps": 45, "percent_of_heat": 3.0}, {"branch": 3, "at": "q = (0, 1/3, 1/9)", "equivalent_wavevectors": 4, "frequency_cm-1": 32, "speed_km_per_s": 3.7, "lifetime_ps": 30, "percent_of_heat": 2.7}, {"branch": 3, "at": "q = (0, 1/3, 0)", "equivalent_wavevectors": 2, "frequency_cm-1": 27, "speed_km_per_s": 4.0, "lifetime_ps": 35, "percent_of_heat": 2.6}, {"branch": 2, "at": "q = (1/15, 1/3, 0)", "equivalent_wavevectors": 4, "frequency_cm-1": 20, "speed_km_per_s": 2.4, "lifetime_ps": 61, "percent_of_heat": 2.3}, {"branch": 1, "at": "q = (1/15, 1/3, 0)", "equivalent_wavevectors": 4, "frequency_cm-1": 19, "speed_km_per_s": 2.4, "lifetime_ps": 57, "percent_of_heat": 2.1}, {"branch": 3, "at": "q = (0, 0, 1/9)", "equivalent_wavevectors": 2, "frequency_cm-1": 15, "speed_km_per_s": 2.7, "lifetime_ps": 78, "percent_of_heat": 1.9}], "heat_capacity_weighted_anharmonic_linewidth_percent_of_frequency": 2.4, "cubic_forces_at_classical_thermal_displacements_percent_of_harmonic": 18, "four_phonon_percent_of_heat_carrying_phonons_scattering": 12, "tunnelling_percent_of_conductivity": 7}, "structure": {"cell": {"a": 4.631, "b": 17.309, "c": 7.39}, "sites": [["Ca", "4a", 0, 0.0254, 0], ["Ca", "4a", 0, 0.1987, 0.3209], ["Mg", "4a", 0, 0.4013, 0.1663], ["Sb", "4a", 0, 0.177, 0.767], ["Sb", "4a", 0, 0.4349, 0.7834]], "relaxed_in": "r²SCAN+rVV10", "starting_structure": "a calculated one from the Open Quantum Materials Database"}, "ground_state": {"method": "r²SCAN+rVV10", "program": "dft", "energy_above_hull_meV_per_atom": 0, "magnetic_order": "none"}, "notes_on_the_results": {"notes": ["The conductivity would be 16% higher without four-phonon scattering, and 1% lower in the relaxation-time approximation.", "Our own correction for the longest sound waves, which phono3py's mesh samples poorly, gives 13% of the conductivity.", "The grains' walls are taken to scatter every phonon. The conductivity in grains includes 0.13 W/(m K) of tunnelling, which was calculated again with the walls' scattering added to the modes' widths. The values by axis within one grain include tunnelling.", "Tunnelling isn't calculated again for the mean values without four-phonon scattering and with one isotope of each element, but is held at 0.13 W/(m K).", "By the fitted force constants, the lowest optical mode at Γ is 67 cm⁻¹, moving the atoms mostly along b, with 82% of its kinetic energy on Sb (44% on Sb1 and 38% on Sb2) and 13% on Ca; and the lowest mode of the waves that double the cell, at q = (1, 0, 1/2) ≡ (0, 1, 1/2), is 23 cm⁻¹, moving the atoms mostly along c, with 64% of its kinetic energy on Sb (50% on Sb1 and 14% on Sb2) and 32% on Ca (25% on Ca2). Under 40 cm⁻¹ the fit can be off by tens of cm⁻¹, and can hide a weak instability. A mode can be low because its atoms are heavy, so these shares needn't show which atom is held most loosely.", "A separate calculation of its harmonic spectrum, by frozen waves, found no imaginary mode at its own wavevectors."]}, "run_times": {"this_property": ["Drawing of randomly displaced supercells: 2 s on 4 vCPUs (AMD EPYC).", "r²SCAN+rVV10 single point, 146 runs: from 8 s (30 atoms, 2×2×2 k-mesh) to 26 s (50 atoms, 12 k-points) on 16 vCPUs, summing to 33 min.", "r²SCAN DFPT permittivity and Born charges with their ground state (10 atoms, 120 k-points, 630-point k-mesh for the density and further k-points of its own for the field's response): 2.0 min on 16 vCPUs (AMD EPYC).", "phono3py and FourPhonon, phonon Boltzmann transport with three-phonon scattering and randomly sampled four-phonon processes, after a fit of force constants to given forces (10 atoms, 810 three-phonon q-points): 3.4 min on 16 vCPUs (AMD EPYC).", "Together these used 10 vCPU-hours."]}}